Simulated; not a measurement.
{"property": "formation energy and charge levels of a defect in a 2D semiconductor or insulator", "host": "monolayer MoTe₂ (2H)", "formula": "MoTe2", "defect": "the atoms of CH₃ on a site of Te", "symbol": "CH₃_Te", "series": ["Groups on a site of Te, in monolayer MoTe₂, with what is put in changing", "Monolayers with CH₃ on the site of an anion, with the host changing"], "method": "Plane-wave PAW DFT in our DFT code, on a free-standing monolayer that repeats only in its plane, with no symmetry and no vibrations. r²SCAN+rVV10 made 94 rough relaxations in a cell of 36 sites at one k-point, from different sites, remade bonds, random moves and net spins, and from the lowest neutral shapes among 120 relaxations in the learned potential PET-MAD and in another. r²SCAN+rVV10 relaxed the lowest few at each charge in the main cell of 108 sites at Γ, and HSE06, which has no dispersion here, relaxed the lowest few of those, and each charge's shape at the next. r²SCAN+rVV10 also tried HSE06's lowest. rev-vdW-DF2 relaxed only r²SCAN+rVV10's lowest, or failing that HSE06's. Each of these three functionals has its own lattice, which is held. Forces were brought under 0.025 eV/Å. The charges from −2 to +2 were tried. The screened hybrid is a single point on HSE06's structure. It is r²SCAN with a share of exact exchange that follows the sheet's calculated screening, from 5% at short range to 100% at long range. Spin–orbit coupling is only in the values that name it, which are single points with any moment along the normal. Each listed charge's lowest state in the main cell was tested by our DFT code's search for lower electronic states. A charged cell is corrected to a lone defect by our own form of the dielectric-slab correction (after Komsa and others, Phys. Rev. X 4, 031044), with r²SCAN+rVV10's static polarisabilities and the far atoms' potentials.", "lab_check_and_known_error": "This kind missed its lab check for levels, sites and ionisation energies, and passed it for the type of doping. The levels were measured by tunnelling in Mo and W dichalcogenides on substrates, while these sheets are free, and are themselves uncertain by 0.1 to 0.35 eV. With spin–orbit shifts added, HSE06's one-electron levels missed 21 measured depths by 0.30 eV on average (14% of the gap, against a mark of 10%), mostly by being shallower, and ordered 87% of clearly different pairs rightly. Its charge transition levels missed 12 by 0.29 eV (15%), the screened hybrid's by 0.27 (14%), and both ordered only 55% rightly. HSE06 had the measured type of doping in 24 of 26 cases, and the site, shape or spin in 10 of 14, some of them measured on thicker crystals, and two hosts' ionisation energies missed by 3% on average. Before doubtful measurements were set aside those were 25 of 29, 10 of 15 and, for three hosts, 6%. No formation energy was checked against a measurement. In r²SCAN+rVV10, and mostly in Mo and W dichalcogenides, a cell about twice as large moved formation energies and levels by 0.02 eV on average (under 1% of the mean energy or gap), though a shallow carrier's can move by 0.2. In that functional VASP repeated 49 formation energies to 0.02 eV on average (0.7% of their mean size), and 99 levels to under 0.01 eV (0.3% of the gap). In 59 cases from across this kind, a search with three times the starts found an HSE06 state that was over 0.1 eV lower (4% of a typical gap) at 10 of 195 charges, by up to 0.85 eV, though at none in a Mo or W dichalcogenide.", "definitions": "A defect counts as named while its guests stay near their sites and no other atom leaves its own by most of a bond. Other defects of the same atoms, such as swaps, weren't searched in full. Charge transition levels are thermodynamic, between the lowest shapes and spins found at each charge, and include the weakly screened energy of charging a sheet in vacuum. Of the band gaps, only the screened hybrid's and G₀W₀'s have that energy too, so a level just beyond another method's edge (a negative depth) can be inside a free sheet's gap. The screened hybrid's depths can be a few tenths of an eV too large, as its gap is mostly wider than G₀W₀'s and lacks spin–orbit coupling. A substrate or a dielectric would narrow the gap, and make donors and acceptors shallower. A carrier spreads over the cell if its mean weight on the outer half of the atoms is over 60% of that on all. A charge that is only such a carrier isn't counted, and a method that doesn't hold a charge has no value for its levels. A defect that is positive at mid-gap acts as a donor, and one that is negative as an acceptor, while a neutral one may still be a deep trap. There two charges are given where a level lies within 0.1 eV, and a neutral defect's spread carrier counts as given up. The screening length is 2π times the in-plane polarisability. One-electron levels are Kohn–Sham eigenvalues above that method's valence band, aligned by the far atoms with no charge correction. They're among the ten bands on either side of the last filled one, less those that spread over the cell. Without spin or spin–orbit coupling each holds two electrons. HSE06's solid reservoirs have r²SCAN+rVV10's cells, which are scaled to its own minimum unless they hold layers, chains or molecules. In a limit that is rich in one of the host's elements, the monolayer sets the other's, and no further compound is considered. A method in which the monolayer is unstable against its elements has no such limits. Heights count from the bent sheet, and nearest atoms are in Å from the defect's middle, with z along the normal. Moments are Hirshfeld's. A small v is a vacancy.", "notes": ["In HSE06 and r²SCAN+rVV10 neutral CH₃_Te is metastable, since the same atoms are lower as another defect, which is described at the end. No barrier between them was calculated, and no other neutral value is of that form.", "CH₃_Te(-2) has opposed moments in HSE06, which favours them, so it may be a broken-symmetry stand-in for the true spin state. Its largest moment is 1.0 μB there, and 0.9 in r²SCAN+rVV10.", "At the charge +2, r²SCAN+rVV10 didn't hold a further hole at the defect."], "host_values": {"lattice_constants_Å": {"HSE06": [3.512], "r²SCAN+rVV10": [3.54], "rev-vdW-DF2": [3.538]}, "bonds_in_HSE06_Å": {"Mo–Te": [2.7]}, "band_gap_eV": {"HSE06": 1.57, "screened hybrid": 1.9, "r²SCAN+rVV10": 1.17, "rev-vdW-DF2": 1.11, "r²SCAN+rVV10 with spin–orbit coupling": 1.04, "G₀W₀ from r²SCAN, on HSE06's structure": 1.67}, "valence_band_from_the_vacuum_eV": {"HSE06": -5.22, "screened hybrid": -5.4, "r²SCAN+rVV10": -5.08, "rev-vdW-DF2": -5.08, "r²SCAN+rVV10 with spin–orbit coupling": -4.95}, "static_screening_length_in_r²SCAN+rVV10_Å": 67.6, "carriers_trapped_by_the_perfect_sheet": {"about": "In the same cells and methods, the sheet with no defect was searched for a pair of holes or of electrons that traps itself, from joined atoms and broken bonds, and in HSE06 for a single carrier, from a few distortions. A positive depth means that they are lower trapped than in the band, and a negative one that the state is metastable. No barrier to trapping was calculated, and none of this was checked against a measurement.", "states": [{"carriers": "an electron", "structure_in_HSE06": "No bond is made or broken. The largest moment is 0.78 μB, on Mo.", "transition": "(0/-1)", "below_the_conduction_band_eV": {"HSE06": -0.06, "screened hybrid": 0.02}}, {"carriers": "two electrons", "structure_in_HSE06": "No bond is made or broken. The largest moment is 0.80 μB, on Mo.", "transition": "(0/-2)", "below_the_conduction_band_eV": {"HSE06": -0.33, "screened hybrid": -0.24}}]}, "formation_energy_eV_per_formula_unit": {"HSE06": -1.0, "r²SCAN+rVV10": -0.66, "rev-vdW-DF2": -0.53}}, "formation_energy_when_neutral_eV": {"caution": "Some of these results are doubtful; see the notes after them.", "from graphite, H₂ gas and solid Te (P3_121)": {"HSE06": 2.25, "r²SCAN+rVV10": 2.14, "rev-vdW-DF2": 2.15}, "on the two limits": "They are lower bounds, since a guest's own compounds with the host's elements may form first, which can raise them by several eV.", "Mo-rich, with C from graphite and H from H₂ gas": {"HSE06": 1.75, "r²SCAN+rVV10": 1.8, "rev-vdW-DF2": 1.88}, "Te-rich, with C from graphite and H from H₂ gas": {"HSE06": 2.25, "r²SCAN+rVV10": 2.14, "rev-vdW-DF2": 2.15}, "notes_on_the_results": {"caution": ["At the charge 0 the same atoms were 0.2 eV lower as another defect, in HSE06, which isn't counted."]}}, "charge_with_the_Fermi_level_at_mid_gap": {"HSE06": "+1 or 0", "screened hybrid": "+1 or 0", "r²SCAN+rVV10": "+1 or 0", "rev-vdW-DF2": "+1 or 0"}, "charges_stable_within_the_gap": {"HSE06": [1, 0, -1], "screened hybrid": [1, 0, -1]}, "charge_transition_levels": [{"transition": "(+1/0)", "caution": "Some of these results are doubtful; see the notes after them.", "from_the_vacuum_eV": {"HSE06": -4.53, "screened hybrid": -4.46, "r²SCAN+rVV10": -4.52, "rev-vdW-DF2": -4.5, "r²SCAN+rVV10 with spin–orbit coupling": -4.51}, "above_the_valence_band_eV": {"HSE06": 0.69, "screened hybrid": 0.94, "r²SCAN+rVV10": 0.55, "rev-vdW-DF2": 0.58, "r²SCAN+rVV10 with spin–orbit coupling": 0.44}, "below_the_conduction_band_eV": {"HSE06": 0.88, "screened hybrid": 0.97, "r²SCAN+rVV10": 0.62, "rev-vdW-DF2": 0.53, "r²SCAN+rVV10 with spin–orbit coupling": 0.6}, "notes_on_the_results": {"caution": ["At the charge 0 the same atoms were 0.2 eV lower as another defect, in HSE06, which isn't counted."]}}, {"transition": "(0/-1)", "caution": "Some of these results are doubtful; see the notes after them.", "from_the_vacuum_eV": {"HSE06": -3.99, "screened hybrid": -3.89, "r²SCAN+rVV10": -3.94, "rev-vdW-DF2": -3.85, "r²SCAN+rVV10 with spin–orbit coupling": -3.93}, "above_the_valence_band_eV": {"HSE06": 1.23, "screened hybrid": 1.51, "r²SCAN+rVV10": 1.13, "rev-vdW-DF2": 1.23, "r²SCAN+rVV10 with spin–orbit coupling": 1.02}, "below_the_conduction_band_eV": {"HSE06": 0.34, "screened hybrid": 0.39, "r²SCAN+rVV10": 0.04, "rev-vdW-DF2": -0.13, "r²SCAN+rVV10 with spin–orbit coupling": 0.02}, "notes_on_the_results": {"caution": ["At the charge 0 the same atoms were 0.2 eV lower as another defect, in HSE06, which isn't counted. At the charge -1 the same atoms were 1.4 eV lower as another defect, in r²SCAN+rVV10's rough search, which isn't counted."]}}, {"transition": "(-1/-2)", "caution": "Some of these results are doubtful; see the notes after them.", "from_the_vacuum_eV": {"HSE06": -3.31, "screened hybrid": -3.25, "r²SCAN+rVV10": -3.3, "rev-vdW-DF2": -3.39, "r²SCAN+rVV10 with spin–orbit coupling": -3.29}, "above_the_valence_band_eV": {"HSE06": 1.91, "screened hybrid": 2.15, "r²SCAN+rVV10": 1.77, "rev-vdW-DF2": 1.69, "r²SCAN+rVV10 with spin–orbit coupling": 1.66}, "below_the_conduction_band_eV": {"HSE06": -0.34, "screened hybrid": -0.24, "r²SCAN+rVV10": -0.6, "rev-vdW-DF2": -0.58, "r²SCAN+rVV10 with spin–orbit coupling": -0.62}, "notes_on_the_results": {"caution": ["In HSE06 and the screened hybrid the perfect sheet's own level for trapped electrons is deeper than this one or within 0.2 eV of it, so in this step the defect holds them little better, if at all. At the charge -1 the same atoms were 1.4 eV lower as another defect, in r²SCAN+rVV10's rough search, which isn't counted."]}}], "agreement_of_the_methods": "HSE06, r²SCAN+rVV10 and rev-vdW-DF2 agree on the sign of the formation energy from the elements, and span 0.11 eV, or 5% of the largest. HSE06, screened hybrid, r²SCAN+rVV10 and rev-vdW-DF2 agree on its charge at mid-gap, though a level lies close to there. From the vacuum, the 4 functionals' (+1/0) levels span 0.07 eV, or 4% of HSE06's gap. From the vacuum, the 4 functionals' (0/-1) levels span 0.14 eV, or 9% of HSE06's gap. From the vacuum, the 4 functionals' (-1/-2) levels span 0.14 eV, or 9% of HSE06's gap.", "states": [{"charge": 1, "method": "HSE06", "net_spin_μB": 0, "structure": "One C lies 0.65 Å inwards and 0.17 Å sideways from a site of Te, with 2 H at 1.09 and 1.18 Å and 3 Mo at 2.14, 2.18 and 2.35 Å. One H lies 0.05 Å from the sheet's middle plane, in a hollow, with 3 Mo at 1.93, 1.96 and 1.99 Å. One H lies 0.22 Å inwards and 0.93 Å sideways from a site of Te, with 1 C at 1.18 Å and 1 Mo at 1.84 Å. One H lies 0.38 Å outwards and 0.53 Å sideways from a site of Te, with 1 C at 1.09 Å.", "Bader_charges_e": ["C -0.77", "H -0.35", "H -0.05", "H +0.06"], "one_electron_levels_in_the_gap_eV": {"HSE06": ["1.42: empty, 73% on Mo, 23% on Te"], "r²SCAN+rVV10 with spin–orbit coupling": ["0.90 (×2): empty"]}, "charge_correction_eV": 0.65, "nearest_atoms": ["C 0.19 -0.63 1.07", "H 0.06 1.51 -0.11", "H -0.76 -0.08 1.51", "H 0.51 -0.79 2.11", "Mo -1.57 0.43 -0.07", "Mo 1.67 0.44 -0.10", "Mo 0.06 3.49 -0.04", "Mo 0.06 -2.41 -0.11", "Te -3.40 -0.53 1.74", "Te -1.74 2.52 -1.84", "Te 1.84 2.53 -1.86", "Te 1.80 2.44 1.77", "Te -1.70 2.49 1.76", "Te 0.04 -0.53 -2.04", "Te 3.47 -0.52 1.72", "Te 1.76 -3.50 1.72", "Te -1.64 -3.48 1.73", "Mo -3.45 -2.54 -0.04", "Mo 3.56 3.50 -0.02", "Mo 3.55 -2.55 -0.05", "Mo -3.47 3.52 -0.01"], "next_states_found": [{"higher_by_eV": {"HSE06": 0.02}, "net_spin_μB": 0, "structure": "One C lies 0.47 Å inwards and 0.13 Å sideways from a site of Te, with 3 H at 1.10 and 1.16 (×2) Å and 3 Mo at 2.21 and 2.37 (×2) Å. One H lies 0.13 Å inwards and 1.04 Å sideways from a site of Te, with 1 C at 1.16 Å and 1 Mo at 1.87 Å. One H lies 0.13 Å inwards and 1.04 Å sideways from a site of Te, with 1 C at 1.16 Å and 1 Mo at 1.87 Å. One H lies 0.48 Å outwards and 0.67 Å sideways from a site of Te, with 1 C at 1.10 Å."}]}, {"charge": 0, "method": "HSE06", "net_spin_μB": 1, "structure": "One C lies 0.61 Å inwards and 0.28 Å sideways from a site of Te, with 2 H at 1.09 and 1.18 Å and 3 Mo at 2.14, 2.18 and 2.29 Å. One H lies 0.06 Å from the sheet's middle plane, in a hollow, with 3 Mo at 1.92 (×2) and 2.02 Å. One H lies 0.18 Å inwards and 0.82 Å sideways from a site of Te, with 1 C at 1.18 Å and 1 Mo at 1.83 Å. One H lies 0.42 Å outwards and 0.66 Å sideways from a site of Te, with 1 C at 1.09 Å. Of the host's atoms, these have drawn together: Mo–Mo from 3.51 to 3.13 Å and Mo–Mo from 3.51 to 3.15 Å.", "largest_moments_μB": ["Mo 0.62", "Mo 0.39", "Mo 0.14", "Mo -0.13", "Mo 0.13", "Mo -0.11", "Mo -0.06"], "Bader_charges_e": ["C -0.76", "H -0.36", "H -0.05", "H +0.04"], "one_electron_levels_in_the_gap_eV": {"HSE06": ["0.40: up, filled, 71% on Mo, 26% on Te", "0.14: down, filled, 72% on Mo, 26% on Te", "1.44: down, empty, 72% on Mo, 24% on Te"], "r²SCAN+rVV10 with spin–orbit coupling": ["0.43: filled"]}, "nearest_atoms": ["C 0.19 -0.64 1.11", "H 0.04 1.52 -0.11", "H -0.76 -0.07 1.54", "H 0.53 -0.81 2.14", "Mo -1.50 0.38 -0.06", "Mo 1.63 0.45 -0.11", "Mo -0.03 3.54 -0.04", "Mo 0.02 -2.39 -0.11", "Te 1.75 2.56 -1.86", "Te 1.71 2.47 1.76", "Te -1.87 2.53 -1.78", "Te -3.48 -0.43 1.69", "Te -1.83 2.50 1.70", "Te 0.03 -0.53 -2.08", "Te 3.41 -0.49 1.72", "Te 1.70 -3.47 1.71", "Te -1.71 -3.42 1.72", "Mo 3.49 -2.52 -0.06", "Mo 3.47 3.54 -0.02", "Mo -3.54 -2.50 -0.04"], "next_states_found": [{"higher_by_eV": {"HSE06": 0.05}, "net_spin_μB": 1, "structure": "One C lies 0.63 Å inwards and 0.27 Å sideways from a site of Te, with 2 H at 1.09 and 1.19 Å and 3 Mo at 2.13, 2.17 and 2.33 Å. One H lies 0.06 Å from the sheet's middle plane, bridging two atoms, with 2 Mo at 1.84 Å. One H lies 0.20 Å inwards and 0.88 Å sideways from a site of Te, with 1 C at 1.19 Å and 1 Mo at 1.83 Å. One H lies 0.41 Å outwards and 0.61 Å sideways from a site of Te, with 1 C at 1.09 Å."}, {"higher_by_eV": {"HSE06": 0.07}, "net_spin_μB": 1, "structure": "One C lies 0.60 Å inwards and 0.24 Å sideways from a site of Te, with 2 H at 1.09 and 1.18 Å and 3 Mo at 2.17 (×2) and 2.27 Å. One H lies 0.42 Å outwards and 0.64 Å sideways from a site of Te, with 1 C at 1.09 Å. One H lies 0.17 Å inwards and 0.85 Å sideways from a site of Te, with 1 C at 1.18 Å and 1 Mo at 1.82 Å. One H lies 0.11 Å from the sheet's middle plane, in a hollow, with 3 Mo at 1.94 (×2) and 1.96 Å. Of the host's atoms, these have drawn together: Mo–Mo from 3.51 to 3.15 Å (×2)."}]}, {"charge": -1, "method": "HSE06", "net_spin_μB": 2, "structure": "One C lies 0.59 Å inwards and 0.36 Å sideways from a site of Te, with 2 H at 1.09 and 1.19 Å and 3 Mo at 2.13, 2.18 and 2.29 Å. One H lies 0.06 Å from the sheet's middle plane, bridging two atoms, with 2 Mo at 1.80 and 1.84 Å. One H lies 0.17 Å inwards and 0.77 Å sideways from a site of Te, with 1 C at 1.19 Å and 1 Mo at 1.83 Å. One H lies 0.44 Å outwards and 0.72 Å sideways from a site of Te, with 1 C at 1.09 Å. Of the host's atoms, these have drawn together: Mo–Mo from 3.51 to 3.10 Å and Mo–Mo from 3.51 to 3.11 Å.", "largest_moments_μB": ["Mo 0.96", "Mo 0.73", "Mo 0.67", "Mo -0.30", "Mo -0.14", "Mo -0.13", "Mo 0.12"], "Bader_charges_e": ["C -0.74", "H -0.31", "H -0.05", "H +0.04"], "one_electron_levels_in_the_gap_eV": {"HSE06": ["0.09: up, filled, 69% on Mo, 27% on Te", "0.42: up, filled, 69% on Mo, 29% on Te"], "r²SCAN+rVV10 with spin–orbit coupling": ["0.24: filled", "0.47: filled"]}, "charge_correction_eV": 0.64, "nearest_atoms": ["C 0.18 -0.60 1.13", "H 0.06 1.39 -0.12", "H -0.75 -0.01 1.55", "H 0.51 -0.78 2.15", "Mo 1.61 0.48 -0.11", "Mo -1.49 0.40 -0.07", "Mo 0.01 -2.32 -0.12", "Mo -0.04 3.98 -0.04", "Te 1.66 2.70 -1.79", "Te 1.63 2.61 1.68", "Te 0.02 -0.47 -2.10", "Te -1.80 2.66 -1.71", "Te -3.48 -0.32 1.70", "Te -1.76 2.63 1.63", "Te 1.71 -3.37 1.70", "Te 3.40 -0.36 1.74", "Te -1.72 -3.31 1.71", "Mo 3.49 -2.38 -0.06", "Mo -3.54 -2.38 -0.04", "Mo 3.46 3.70 -0.02"], "next_states_found": [{"higher_by_eV": {"HSE06": 0.07}, "net_spin_μB": 0, "structure": "One C lies 0.60 Å inwards and 0.32 Å sideways from a site of Te, with 2 H at 1.10 and 1.21 Å and 3 Mo at 2.14, 2.16 and 2.26 Å. One H lies in the sheet's middle plane, in a hollow, with 3 Mo at 1.88, 1.96 and 2.01 Å. One H lies 0.19 Å inwards and 0.82 Å sideways from a site of Te, with 1 C at 1.21 Å and 1 Mo at 1.78 Å. One H lies 0.44 Å outwards and 0.66 Å sideways from a site of Te, with 1 C at 1.10 Å. Of the host's atoms, these have drawn together: Mo–Mo from 3.51 to 3.06 Å and Mo–Mo from 3.51 to 3.12 Å. Its moments are opposed (a broken-symmetry state), so this isn't a true gap between multiplets."}, {"higher_by_eV": {"HSE06": 0.12}, "net_spin_μB": 2, "structure": "One C lies 0.62 Å inwards and 0.29 Å sideways from a site of Te, with 2 H at 1.10 and 1.21 Å and 3 Mo at 2.14, 2.16 and 2.27 Å. One H lies in the sheet's middle plane, in a hollow, with 3 Mo at 1.90, 1.96 and 1.99 Å. One H lies 0.19 Å inwards and 0.84 Å sideways from a site of Te, with 1 C at 1.21 Å and 1 Mo at 1.79 Å. One H lies 0.43 Å outwards and 0.64 Å sideways from a site of Te, with 1 C at 1.10 Å. Of the host's atoms, these have drawn together: Mo–Mo from 3.51 to 3.10 Å and Mo–Mo from 3.51 to 3.14 Å."}]}, {"charge": -2, "method": "HSE06", "net_spin_μB": 1, "structure": "One C lies 0.59 Å inwards and 0.41 Å sideways from a site of Te, with 2 H at 1.10 and 1.21 Å and 3 Mo at 2.12, 2.16 and 2.25 Å. One H lies 0.05 Å from the sheet's middle plane, bridging two atoms, with 2 Mo at 1.81 Å. One H lies 0.18 Å inwards and 0.76 Å sideways from a site of Te, with 1 C at 1.21 Å and 1 Mo at 1.78 Å. One H lies 0.46 Å outwards and 0.73 Å sideways from a site of Te, with 1 C at 1.10 Å. Of the host's atoms, these have drawn together: Mo–Mo from 3.51 to 3.05 Å and Mo–Mo from 3.51 to 3.06 Å.", "largest_moments_μB": ["Mo 1.00", "Mo -0.78", "Mo 0.75", "Mo -0.24", "Mo 0.18", "Mo -0.10", "Mo 0.10"], "Bader_charges_e": ["C -0.73", "H -0.31", "H -0.06", "H +0.02"], "one_electron_levels_in_the_gap_eV": {"HSE06": ["0.09: up, filled, 70% on Mo, 26% on Te", "0.22: up, filled, 66% on Mo, 30% on Te", "0.60: up, filled, 68% on Mo, 26% on Te", "0.73: down, filled, 69% on Mo, 25% on Te"], "r²SCAN+rVV10 with spin–orbit coupling": ["0.10: filled", "0.29: filled", "0.62: filled", "0.69: filled"]}, "charge_correction_eV": 2.57, "nearest_atoms": ["C 0.21 -0.61 1.13", "H 0.04 1.40 -0.11", "H -0.77 -0.03 1.55", "H 0.52 -0.76 2.17", "Mo -1.44 0.36 -0.06", "Mo 1.60 0.48 -0.11", "Mo 0.06 -2.31 -0.13", "Mo -0.04 4.00 -0.03", "Te 1.65 2.71 -1.79", "Te 1.62 2.61 1.68", "Te -1.81 2.66 -1.68", "Te 0.03 -0.46 -2.12", "Te -3.52 -0.26 1.67", "Te -1.78 2.63 1.61", "Te 1.72 -3.35 1.71", "Te 3.39 -0.35 1.73", "Te -1.71 -3.27 1.70", "Mo 3.50 -2.38 -0.07", "Mo -3.55 -2.34 -0.04", "Mo 3.45 3.71 -0.02"], "next_states_found": [{"higher_by_eV": {"HSE06": 0.06}, "net_spin_μB": 1, "structure": "One C lies 0.54 Å inwards and 0.37 Å sideways from a site of Te, with 2 H at 1.10 and 1.18 Å and 3 Mo at 2.14 (×2) and 2.30 Å. One H lies 0.06 Å from the sheet's middle plane, bridging two atoms, with 2 Mo at 1.80 Å. One H lies 0.16 Å inwards and 0.84 Å sideways from a site of Te, with 1 C at 1.18 Å and 1 Mo at 1.83 Å. One H lies 0.50 Å outwards and 0.68 Å sideways from a site of Te, with 1 C at 1.10 Å. Of the host's atoms, these have drawn together: Mo–Mo from 3.51 to 3.00 Å, Mo–Mo from 3.51 to 3.11 Å and Mo–Mo from 3.51 to 3.12 Å. Its moments are opposed (a broken-symmetry state), so this isn't a true gap between multiplets."}, {"higher_by_eV": {"HSE06": 0.07}, "net_spin_μB": 3, "structure": "One C lies 0.59 Å inwards and 0.38 Å sideways from a site of Te, with 2 H at 1.09 and 1.21 Å and 3 Mo at 2.12, 2.16 and 2.26 Å. One H lies 0.05 Å from the sheet's middle plane, bridging two atoms, with 2 Mo at 1.82 Å. One H lies 0.18 Å inwards and 0.79 Å sideways from a site of Te, with 1 C at 1.21 Å and 1 Mo at 1.79 Å. One H lies 0.44 Å outwards and 0.71 Å sideways from a site of Te, with 1 C at 1.09 Å. Of the host's atoms, these have drawn together: Mo–Mo from 3.51 to 3.06 Å and Mo–Mo from 3.51 to 3.09 Å."}]}], "lowest_neutral_shapes_of_the_search": [{"method": "r²SCAN+rVV10, roughly, in the small cell", "above_the_lowest_eV": 0.0, "net_spin_μB": 1, "structure": "One C lies 0.59 Å inwards and 0.28 Å sideways from a site of Te, with 2 H at 1.10 and 1.19 Å and 3 Mo at 2.16, 2.19 and 2.31 Å. One H lies in the sheet's middle plane, in a hollow, with 3 Mo at 1.92, 1.95 and 2.02 Å. One H lies 0.17 Å inwards and 0.82 Å sideways from a site of Te, with 1 C at 1.19 Å and 1 Mo at 1.84 Å. One H lies 0.43 Å outwards and 0.67 Å sideways from a site of Te, with 1 C at 1.10 Å. Of the host's atoms, these have drawn together: Mo–Mo from 3.54 to 3.14 Å and Mo–Mo from 3.54 to 3.18 Å."}, {"method": "r²SCAN+rVV10, roughly, in the small cell", "above_the_lowest_eV": 0.02, "net_spin_μB": 1, "structure": "One C lies 0.61 Å inwards and 0.27 Å sideways from a site of Te, with 2 H at 1.10 and 1.19 Å and 3 Mo at 2.14, 2.18 and 2.35 Å. One H lies 0.05 Å from the sheet's middle plane, bridging two atoms, with 2 Mo at 1.83 and 1.86 Å. One H lies 0.18 Å inwards and 0.87 Å sideways from a site of Te, with 1 C at 1.19 Å and 1 Mo at 1.85 Å. One H lies 0.43 Å outwards and 0.62 Å sideways from a site of Te, with 1 C at 1.10 Å."}, {"method": "r²SCAN+rVV10, roughly, in the small cell", "above_the_lowest_eV": 0.04, "net_spin_μB": 1, "structure": "One C lies 0.58 Å inwards and 0.24 Å sideways from a site of Te, with 2 H at 1.10 and 1.18 Å and 3 Mo at 2.19 (×2) and 2.29 Å. One H lies 0.44 Å outwards and 0.64 Å sideways from a site of Te, with 1 C at 1.10 Å. One H lies 0.16 Å inwards and 0.86 Å sideways from a site of Te, with 1 C at 1.18 Å and 1 Mo at 1.83 Å. One H lies 0.09 Å from the sheet's middle plane, in a hollow, with 3 Mo at 1.94, 1.96 and 1.99 Å. Of the host's atoms, these have drawn together: Mo–Mo from 3.54 to 3.18 Å (×2)."}, {"method": "r²SCAN+rVV10, roughly, in the small cell", "above_the_lowest_eV": 0.05, "net_spin_μB": 1, "structure": "One C lies 0.60 Å inwards from a site of Te, with 2 H at 1.10 and 1.17 Å and 3 Mo at 2.17 (×2) and 2.29 Å. One H lies 0.42 Å outwards and 0.41 Å sideways from a site of Te, with 1 C at 1.10 Å. One H lies 0.17 Å inwards and 1.08 Å sideways from a site of Te, with 1 C at 1.17 Å and 1 Mo at 1.85 Å. One H lies 0.10 Å from the sheet's middle plane, bridging two atoms, with 2 Mo at 1.84 and 1.87 Å. Of the host's atoms, these have drawn together: Mo–Mo from 3.54 to 3.18 Å."}], "the_same_neutral_atoms_as_another_defect": {"lower_by_eV": {"HSE06": 0.17, "r²SCAN+rVV10": 0.3}, "method": "HSE06", "net_spin_μB": 1, "structure": "One C lies 0.81 Å inwards from a site of Te, with 1 H at 1.09 Å and 3 Mo at 2.10 and 2.14 (×2) Å. One H lies 3.22 Å beyond the sheet's outer plane of atoms, in line with a site of Te along the normal, with 1 H at 0.75 Å. One H lies 2.99 Å beyond the sheet's outer plane of atoms, leaning from its nearest atom, with 1 H at 0.75 Å. One H lies 0.28 Å outwards from a site of Te, with 1 C at 1.09 Å. No covalent bond's length joins the H₂ to the sheet."}, "run_times": ["r²SCAN+rVV10 single point in our DFT code (36 atoms): 14 s on 4 vCPUs (AMD EPYC).", "r²SCAN+rVV10 rough relaxations of the search, up to eight in turn, in our DFT code, 17 runs (39 atoms): 39 to 2,649 s each on 4 vCPUs (AMD EPYC 9755).", "relaxations with a learned potential, and not DFT (39 atoms): 7 s on one shared H100.", "relaxations with the learned potential PET-MAD, and not DFT (39 atoms): 91 s on 16 vCPUs (Intel Xeon).", "r²SCAN+rVV10 single point in our DFT code, 6 runs (108 to 111 atoms): 46 to 357 s each on 16 vCPUs (AMD EPYC, AMD EPYC 9755, Intel Xeon 6975P-C).", "r²SCAN+rVV10 relaxation in our DFT code, 21 runs (111 atoms): 203 to 1,070 s each on 16 vCPUs (AMD EPYC 9755, Intel Xeon 6975P-C, Intel Xeon Platinum 8259CL, Intel Xeon Platinum 8488C).", "HSE06 single point in our DFT code (108 atoms): 408 s on 16 vCPUs (AMD EPYC).", "HSE06 relaxation in our DFT code, 22 runs (111 atoms): 19 to 101 s each on one H100.", "r²SCAN+rVV10 search for a lower electronic state in our DFT code, 5 runs (111 atoms): 948 to 1,091 s each on 16 vCPUs (AMD EPYC 9755, Intel Xeon 6975P-C).", "HSE06 search for a lower electronic state in our DFT code, 8 runs (111 atoms): 85 to 127 s each on one H100.", "r²SCAN+rVV10 search for a lower electronic state in our DFT code, in which at least one calculation stopped for want of memory, 3 runs (111 atoms): 509 to 950 s each on 16 vCPUs (AMD EPYC 9755, Intel Xeon Platinum 8259CL).", "r²SCAN+rVV10 search for a lower electronic state in our DFT code, 3 runs (111 atoms): 37 to 56 s each on one H100.", "screened hybrid single point in our DFT code (108 atoms): 43 s on one H200.", "screened hybrid single point with a search for a lower electronic state in our DFT code, 4 runs (111 atoms): 69 to 227 s each on one H100.", "rev-vdW-DF2 single point in our DFT code (108 atoms): 52 s on 16 vCPUs (AMD EPYC).", "rev-vdW-DF2 relaxation with a search for a lower electronic state in our DFT code, 4 runs (111 atoms): 199 to 690 s each on 16 vCPUs (AMD EPYC 9755, Intel Xeon 6975P-C).", "r²SCAN+rVV10 spin–orbit single point in our DFT code (108 atoms): 17 s on one H100.", "r²SCAN+rVV10 spin–orbit single point with a search for a lower electronic state in our DFT code, 4 runs (111 atoms): 34 to 93 s each on one H100."]}